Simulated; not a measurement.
{"formula": "Sr3NiIr2O9", "space_group": "P-3m1", "property": "magnetic moments under pressure", "method": {"name": "r²SCAN+U (U = 2.4 eV on Ni), from cells of slightly less and more volume with the shape and atoms relaxed, at 0 K", "program": "dft", "known_error": "In our tests of r²SCAN on three strongly magnetic metals, the net moment's fall with pressure was within 12% of the measured one in two of them, but three times too small in YFe₂, and in 29 crystals whose d ln m/d ln V was 1 or more, another meta-GGA found no magnetic order in half, and typically differed by a factor of two in the rest."}, "notes": ["The values leave out spin–orbit coupling.", "The remaining notes are on the crystal's structure and ground state.", "The magnetic orders were compared without spin–orbit coupling, which is strong on Ir, and can change which is lowest.", "r²SCAN+U can choose the wrong magnetic order, or give one to a crystal that really has none."], "caution": "The crystal's structure or ground state is in some doubt; see the notes after the results.", "values": {"log_moment_slope_with_log_volume": 0.02, "hydrostatic_bulk_modulus_GPa": 167}, "structure": {"cell": {"a": 5.575, "c": 6.844}, "sites": [["Sr", "1a", 0, 0, 0], ["Sr", "2d", "1/3", "2/3", 0.347], ["Ni", "1b", 0, 0, 0.5], ["Ir", "2d", "1/3", "2/3", 0.833], ["O", "3e", 0.5, 0, 0], ["O", "6i", 0.1704, 0.8296, 0.6721]], "relaxed_in": "r²SCAN+U (U = 2.4 eV on Ni)", "starting_structure": "a calculated one from the Alexandria database"}, "ground_state": {"method": "r²SCAN+U", "program": "dft", "energy_above_hull_meV_per_atom": 25, "magnetic_order": "ferromagnetic"}, "notes_on_the_results": {"notes": ["With 2% less and more volume (steps of 0.02 in ln V), and the shape and atoms relaxed, in the same magnetic order, the pressure changes by +3.51 and −3.19 GPa, which is a bulk modulus of 167 GPa. Each 1% of volume changes a by 0.34% and c by 0.32%.", "The integral of the spin density's size, which is 0.41 μB per atom, changes by −0.04% when squeezed and by +0.04% when stretched, so d ln m/d ln V is 0.02. The net moment doesn't change.", "The remaining notes are on the crystal's structure and ground state.", "The Ir ions lie on a symmetry axis and, by a rough count from the net moment, may have their d level partly filled, and no run started from a Jahn–Teller distortion that alternates from ion to ion. So r²SCAN+U could have missed a gap that needs such a distortion, or an order of the orbitals or charges.", "The crystal comes out as a metal with its U, which suits insulators: a U favours moments, and an order of charges or orbitals that would open a gap can be missed."]}, "run_times": {"this_property": ["r²SCAN+U relaxation in a fixed cell, 5 runs (15 atoms, 486 k-points, spin-polarised): from 22 s (2 steps) to 36 s (5 steps) on 16 vCPUs (AMD EPYC), summing to 2.3 min."]}}